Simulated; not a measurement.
{"formula": "Cs2RaBr4", "space_group": "I-42d", "property": "spin–orbit splittings at the band edges", "method": {"name": "r²SCAN with spin–orbit coupling", "program": "dft", "known_error": "In our tests on 11 semiconductors with no atom heavier than tellurium, r²SCAN's split-off energies were typically 5% under the measured ones (in Carrier and Wei, arXiv:cond-mat/0403409), while its gaps are usually too narrow, and its spin splittings have had only one test against measurement (Sakano et al., arXiv:1205.3005)."}, "notes": ["The bands, and so the gap, were made self-consistent with spin–orbit coupling, with no atom moved.", "The remaining notes are on the crystal's structure and ground state.", "Nearly all the compounds of Ra from which the hull is built are copies of like elements' compounds, so a missing competing phase is likelier than usual.", "The gap of a halide in r²SCAN+rVV10 is typically 25 to 35% too narrow, by our tests."], "structure": {"cell": {"a": 10.261, "c": 10.461}, "sites": [["Cs", "8d", 0.3873, 0.25, 0.125], ["Ra", "4a", 0, 0, 0], ["Br", "16e", 0.0724, 0.1802, 0.286]], "relaxed_in": "r²SCAN+rVV10", "starting_structure": "a guess, made by putting other elements into another crystal's structure, with its cell estimated from like compounds, by learned potentials and a fit to DFT's volumes"}, "values": {"r²SCAN_gap_without_the_coupling_eV": 4.85, "r²SCAN_gap_with_the_coupling_eV": 4.75, "valence_top_at": "Γ", "conduction_bottom_at": "Γ", "valence_spin_splitting_meV": 0, "valence_spin_splitting_coefficient_α_eV_Å": "under 0.05", "conduction_spin_splitting_meV": 0, "conduction_spin_splitting_coefficient_α_eV_Å": "under 0.05"}, "ground_state": {"method": "r²SCAN+rVV10", "program": "dft", "energy_above_hull_meV_per_atom": 16, "magnetic_order": "none"}, "notes_on_the_results": {"notes": ["Without the coupling, neither edge is a threefold level that lies clear of the other bands, so no split-off energy is given.", "Spins at the valence edge: the band's two branches lie within 1 meV of each other. Near Γ they have no splitting that is linear in k, or one with a coefficient under 0.05 eV Å. The fit gives about 0.019, which is too small to be resolved here.", "Spins at the conduction edge: the band's two branches lie within 1 meV of each other. Near Γ they have no splitting that is linear in k, or one with a coefficient under 0.05 eV Å."]}, "run_times": {"this_property": ["r²SCAN single point, 2 runs (14 atoms): 24 s (3×3×3 k-mesh) and 28 s (72 k-points) on 4 vCPUs (Intel Xeon).", "r²SCAN single point with band energies, 2 runs (14 atoms, 3×3×3 k-mesh): 50 s (bands at 13 k-points) and 77 s (bands at 25 k-points) on 4 vCPUs (Intel Xeon).", "r²SCAN+SOC single point with band energies (14 atoms, 3×3×3 k-mesh, with a search for the band edges over many further k-points): 7.0 min on 16 vCPUs (Intel Xeon).", "Together these used 2.1 vCPU-hours."]}}